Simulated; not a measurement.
{"formula": "Cu2MoS4", "space_group": "P-42m", "property": "spin–orbit splittings at the band edges", "method": {"name": "r²SCAN with spin–orbit coupling", "program": "dft", "known_error": "In our tests on 11 semiconductors with no atom heavier than tellurium, r²SCAN's split-off energies were typically 5% under the measured ones (in Carrier and Wei, arXiv:cond-mat/0403409), while its gaps are usually too narrow, and its spin splittings have had only one test against measurement (Sakano et al., arXiv:1205.3005)."}, "notes": ["The bands, and so the gap, were made self-consistent with spin–orbit coupling, with no atom moved.", "The remaining notes are on the crystal's structure and ground state.", "r²SCAN+rVV10 puts Cu's and Ag's filled d levels too high, so such a compound's gap is typically 0.6 to 1.1 eV too narrow, and can close."], "structure": {"cell": {"a": 5.36, "c": 5.166}, "sites": [["Cu", "2e", 0.5, 0, 0], ["Mo", "1a", 0, 0, 0], ["S", "4n", 0.2404, 0.2404, 0.2494]], "relaxed_in": "r²SCAN+rVV10", "starting_structure": "a calculated one from the Alexandria database"}, "values": {"r²SCAN_gap_without_the_coupling_eV": 1.17, "r²SCAN_gap_with_the_coupling_eV": 1.16, "valence_top_at": "A", "conduction_bottom_at": "X", "valence_spin_splitting_meV": 0, "valence_spin_splitting_coefficient_α_eV_Å": "under 0.05", "conduction_spin_splitting_meV": 0, "conduction_spin_splitting_coefficient_α_eV_Å": 0.1}, "ground_state": {"method": "r²SCAN+rVV10", "program": "dft", "energy_above_hull_meV_per_atom": 75, "magnetic_order": "none"}, "notes_on_the_results": {"notes": ["Without the coupling, the valence edge at A has three levels within 74 meV. With it, the second pair of levels there lies 21 meV lower than the first, and the third 87 meV lower. The closest fit to one threefold level has a split-off energy of 28 meV. That doesn't count as a value, since unrelated levels can fit so small an energy by chance.", "Without the coupling, the conduction edge isn't a threefold level that lies clear of the other bands, so it gets no split-off energy.", "Spins at the valence edge: the band's two branches lie within 1 meV of each other. Near A they have no splitting that is linear in k, or one with a coefficient under 0.05 eV Å. The fit gives about 0.028, which is too small to be resolved here.", "Spins at the conduction edge: the band's two branches lie within 1 meV of each other. Near X they part by 2αk, with a linear coefficient α of 0.10 eV Å across [1 0 0] and next to nothing along it. The spins turn the opposite way to k as k goes round the point, in Dresselhaus's pattern. Their component along any one axis makes up at most 55% of their squared length, with each direction of k weighted by its splitting squared. Rashba's pattern makes up 0% of the spins' squared length, with the same weights.", "The remaining notes are on the crystal's structure and ground state.", "Another structure of this formula, one built by analogy with a form of Cu₂WS₄, in space group I-42m, lies 7 meV per atom below the crystal."]}, "run_times": {"this_property": ["r²SCAN single point, 2 runs (7 atoms): 6 s (54 k-points) and 12 s (250 k-points) on 4 vCPUs (AMD EPYC).", "r²SCAN single point with band energies, 2 runs (7 atoms, 54 k-points): 8 s (bands at 62 k-points) and 10 s (bands at 24 k-points) on 4 vCPUs (AMD EPYC).", "r²SCAN+SOC single point with band energies (7 atoms, 54 k-points, with a search for the band edges over many further k-points): 18 s on 16 vCPUs (AMD EPYC).", "Together these used 7.2 vCPU-minutes."]}}